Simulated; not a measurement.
{"formula": "Cs2AgCdCl5", "space_group": "Cmc2_1", "property": "relaxed structure and formation energy", "method": {"name": "r²SCAN+rVV10", "program": "dft"}, "notes": ["A learned potential took the relaxation's first steps, and DFT finished it. No distortion of lower symmetry was looked for, except any that an order of spins or orbitals brings, so the crystal may be unstable against one.", "The hull is built from a list of measured and predicted phases of these elements, in the same method. Most of those were relaxed by a learned potential and then loosely by DFT, which in a few left the potential's cell as it was.", "In our tests the cohesive energies of 22 transition metals missed by 0.4 eV per atom on average, and a compound carries its elements' errors in proportion.", "A label such as Cs1 counts that element's sites, in the structure's order.", "The formation energy is relative to bcc Cs, fcc Ag, hcp Cd and Cl₂ molecules.", "Our list of phases has no other structure of this formula, so none was compared.", "r²SCAN+rVV10 puts Cu's and Ag's filled d levels too high, so such a compound's gap is typically 1 to 2 eV too narrow, and can close."], "structure": {"cell": {"a": 4.166, "b": 19.538, "c": 13.625}, "sites": [["Cs", "4a", 0, 0.1136, 0], ["Cs", "4a", 0, 0.1359, 0.3847], ["Ag", "4a", 0, 0.4492, 0.2452], ["Cd", "4a", 0, 0.2076, 0.6755], ["Cl", "4a", 0, 0.0747, 0.6406], ["Cl", "4a", 0, 0.2854, 0.0503], ["Cl", "4a", 0, 0.3093, 0.3063], ["Cl", "4a", 0, 0.337, 0.69], ["Cl", "4a", 0, 0.5038, 0.407]], "relaxed_in": "r²SCAN+rVV10", "before_relaxation": {"source": "a calculated one from the Alexandria database", "space_group": "Cmc2_1", "cell": {"a": 4.294, "b": 20.395, "c": 13.894}, "sites": [["Cs", "4a", 0, 0.1184, 0], ["Cs", "4a", 0, 0.13, 0.3895], ["Ag", "4a", 0, 0.4374, 0.2556], ["Cd", "4a", 0, 0.2131, 0.6776], ["Cl", "4a", 0, 0.0845, 0.6551], ["Cl", "4a", 0, 0.2848, 0.052], ["Cl", "4a", 0, 0.3019, 0.3078], ["Cl", "4a", 0, 0.3376, 0.6923], ["Cl", "4a", 0, 0.4986, 0.4099]]}}, "values": {"formation_energy_eV_per_atom": -1.664, "energy_above_hull_meV_per_atom": 48, "cohesive_energy_eV_per_atom": 3.07, "band_gap_eV": 2.87, "gap_is_direct": true, "least_direct_gap_eV": 2.87, "density_g_per_cm3": 3.97, "volume_Å3_per_atom": 30.8, "magnetic_order": "none", "dimensions_of_bonding": 3, "is_polar": true, "nearest_neighbours_Å": {"Ag–Cl": 2.45, "Cd–Cl": 2.54, "Cs–Cl": 3.33}, "neighbours": {"Cs1": "8 Cl (7 at 3.35 to 3.68 and 1 at 4.15 Å) and 2 Cs at 4.17 Å [1 more Cl at 4.95 Å]", "Cs2": "8 Cl at 3.33 to 3.69 Å", "Ag": "4 Cl (1 at 2.45, 2 at 2.57 and 1 at 2.86 Å) [AgCl₄, with angles of 89, 99, 108 and 125°]", "Cd": "6 Cl at 2.54 to 2.76 Å [CdCl₆ octahedron, angles 80 to 101°]", "Cl1": "2 Ag at 2.57 Å, 1 Cd at 2.64 Å and 2 Cs at 3.69 and 4.15 Å", "Cl2": "2 Cd at 2.70 Å (101° apart) and 3 Cs at 3.43 Å", "Cl3": "2 Cd at 2.76 Å, 1 Ag at 2.86 Å and 3 Cs (1 at 3.55 and 2 at 3.68 Å)", "Cl4": "1 Cd at 2.54 Å and 4 Cs (2 at 3.41 and 2 at 3.46 Å)", "Cl5": "1 Ag at 2.45 Å and 4 Cs (2 at 3.33 and 2 at 3.35 Å)"}, "shortest_distances_of_other_pairs_Å": {"Ag–Cd": 3.82}, "lowest_mixture_of_other_formulas": [{"formula": "Cs3Cd2Cl7", "space_group": "I4/mmm", "share_of_atoms": 0.667, "formation_energy_eV_per_atom": -1.95, "structure_is_from": "Alexandria"}, {"formula": "CsAgCl2", "space_group": "Cmcm", "share_of_atoms": 0.222, "formation_energy_eV_per_atom": -1.518, "structure_is_from": "the Materials Project"}, {"formula": "AgCl", "space_group": "Fm-3m", "share_of_atoms": 0.111, "formation_energy_eV_per_atom": -0.673, "structure_is_from": "the Materials Project"}], "energy_above_that_mixture_meV_per_atom": 48}, "notes_on_the_results": {"notes": ["Through its 4 Cl, Ag shares edges with 2 Cd, and corners with 2 Ag (Ag–Cl–Ag 108°). Through its 6 Cl, Cd shares edges with 2 Ag and 2 Cd. That count leaves out Cs.", "No moments survive from a start with parallel spins.", "The band gap is direct, at Γ. The valence bands are as high at the zone-boundary point k = (0, 1, 0), to within 0.01 eV. Here k is in the reciprocal axes of the conventional cell."], "on_the_method": {"known_error": "On compounds with a large volume per atom in our tests, it missed measured formation enthalpies by 0.06 eV per atom and volumes by 1.7% on average. Its competing phases and elements may have used any of our builds. Put on one zero, their energies agreed within 0.13 meV per atom in nine of ten, but about one magnetic run in fifty ended in another state."}}, "run_times": {"relaxation_and_ground_state": ["The learned potential PET-MAD, first guess at the structure, which DFT may not use (18 atoms): 16 s on 4 vCPUs (AMD EPYC).", "r²SCAN+rVV10 single point (18 atoms, 20 k-points, spin-polarised): 61 s on 4 vCPUs (Intel Xeon).", "r²SCAN+rVV10 single point (18 atoms, 80 k-points): 27 s on 16 vCPUs (Intel Xeon).", "r²SCAN+rVV10 relaxation (18 atoms, 20 k-points, 7 steps): 23 s on 16 vCPUs (Intel Xeon).", "r²SCAN+rVV10 single point with band energies, 2 runs (18 atoms, 20 k-points): 10 s (bands at 54 k-points) and 12 s (bands at 11 k-points) on 16 vCPUs.", "Together these used 24 vCPU-minutes."]}}